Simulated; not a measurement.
{"formula": "CuGa2AsTe2", "space_group": "I-4m2", "property": "band gap under pressure", "method": {"name": "r²SCAN+rVV10, from cells of slightly less and more volume with the shape and atoms relaxed, at 0 K", "program": "dft", "known_error": "In our tests of r²SCAN on nine mostly stiff crystals without moments, the gap's dE/d ln V was on average 1.0 eV from the measured one and its dE/dP 7 meV per GPa, though a soft crystal's error per GPa can be many times that."}, "notes": ["The remaining notes are on the crystal's structure and ground state.", "The ground state's two gaps alone don't show whether spin–orbit coupling has inverted the bands.", "r²SCAN+rVV10 puts Cu's and Ag's filled d levels too high, so such a compound's gap is typically 0.6 to 1.1 eV too narrow, and can close.", "With spin–orbit coupling a gap in r²SCAN+rVV10 is usually too narrow, unless the bands are inverted, so it needn't be nearer the real one than the gap without."], "caution": "Some of these results are doubtful; see the notes after them.", "structure": {"cell": {"a": 4.14, "c": 17.763}, "sites": [["Cu", "2a", 0, 0, 0], ["Ga", "4e", 0, 0, 0.3266], ["As", "2c", 0, 0.5, 0.25], ["Te", "4f", 0, 0.5, 0.582]], "relaxed_in": "r²SCAN+rVV10", "starting_structure": "a calculated one, made by putting other elements into a structure from the Materials Project or the Crystallography Open Database and relaxing it with the learned potential PET-OMat"}, "values": {"gap_slope_with_pressure_meV_per_GPa": 84.2, "gap_slope_with_log_volume_eV": -5.3, "least_direct_gap_slope_with_log_volume_eV": -5.3, "hydrostatic_bulk_modulus_GPa": 62.9}, "ground_state": {"method": "r²SCAN+rVV10", "program": "dft", "energy_above_hull_meV_per_atom": 17, "band_gap_eV": 0.4, "band_gap_with_spin_orbit_eV": 0.26, "magnetic_order": "none"}, "notes_on_the_results": {"notes": ["With 2% less and more volume (steps of 0.02 in ln V), and the shape and atoms relaxed, the pressure changes by +1.32 and −1.20 GPa, which is a bulk modulus of 62.9 GPa. Each 1% of volume changes a by 0.34% and c by 0.32%.", "The r²SCAN+rVV10 gap changes by +107 meV when squeezed and by −105 meV when stretched, so dE/d ln V is −5.30 eV and dE/dP is 84.2 meV per GPa.", "The gap stays direct, so the least direct gap has nearly the same slope.", "Spin–orbit coupling may invert the bands, and these values, which leave it out, could then be far off."]}, "run_times": {"this_property": ["r²SCAN+rVV10 relaxation in a fixed cell, 5 runs (6 atoms, 243 k-points): from 20 s (1 step) to 39 s (3 steps) on 4 vCPUs (AMD EPYC), summing to 2.4 min.", "r²SCAN+rVV10 single point with band energies, 3 runs (6 atoms, 144 k-points, bands at 39 k-points): 15 to 32 s each on 4 vCPUs, summing to 75 s.", "Together these used 15 vCPU-minutes."]}}